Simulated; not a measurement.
{"formula": "Mo3Re2C", "space_group": "P4_132", "property": "optical response and colour of a metal", "method": {"name": "r²SCAN", "program": "dft", "known_error": "In our tests on 21 metals, its reflectance near 633 nm missed the measured one by 4 percentage points in the median, but by 19 to 28 in copper, TiN and AuAl₂, and in an earlier test by 38 in VN."}, "notes": ["The spectrum is that of independent particles, without local fields or spin–orbit coupling. The free electrons' damping isn't calculated, but taken as 0.1 eV. The transitions between bands are smeared by 0.1 eV, and their lifetimes, which would smooth peaks and dips, are left out.", "A reflectance is a flat surface's at normal incidence, and the colour is that of its mirror reflection in daylight. They and ε are means over polarisations. The film is free-standing and has that mean ε, and the sunlight is AM1.5G. The sphere is far smaller than the wavelength, and a value for a range is a mean over photon energy.", "The lowest plasmon is taken as the first energy at which ε₁ rises through zero with an ε₂ under 2, or under 5 if that zero is sharp."], "structure": {"cell": {"a": 6.901}, "sites": [["Mo", "12d", 0.125, 0.2061, 0.4561], ["Re", "8c", 0.0686, 0.0686, 0.0686], ["C", "4a", 0.375, 0.375, 0.375]], "relaxed_in": "r²SCAN", "starting_structure": "a calculated one from the Materials Project"}, "values": {"unscreened_plasma_energy_of_free_electrons_eV": 2.28, "lowest_plasmon_eV": null, "interband_onset_eV": null, "reflectance_percent": {"450 nm": 56, "550 nm": 62, "633 nm": 62, "650 nm": 63}, "permittivity_at_633_nm": {"ε1": -1.1, "ε2": 33}, "interband_ε2": {"0.5 eV": 101, "0.75 eV": 88, "1 eV": 76, "1.25 eV": 56, "1.5 eV": 41, "2 eV": 34, "3 eV": 23, "5 eV": 15}, "plasmonic_quality_−ε1/ε2_at_633_nm": 0.03, "colour_CIELAB": {"L*": 83, "a*": -1, "b*": 5, "C*": 5}, "sunlight_absorbed_by_an_opaque_piece_percent": 35, "daylight_through_a_10_nm_film_percent": 14, "absorption_of_a_small_sphere_in_water_um2_per_um3": {"400 to 700 nm": 9.8, "700 to 1350 nm": 3.0}, "mean_interband_ε2_from_800_to_2500_nm": 71}, "ground_state": {"method": "r²SCAN", "program": "dft", "energy_above_hull_meV_per_atom": 82, "magnetic_order": "none"}, "notes_on_the_results": {"notes": ["The mean ε₁ first rises through zero at 0.55 eV, but with an ε₂ of 97 that is too damped to count as a plasmon. The mean ε has no plasmon up to 24 eV.", "The mean ε₂ of the transitions between bands is already over 1 at 0.3 eV, the lowest energy that is looked at, so no onset is given.", "The absorption of a small sphere of it in water has no strong, clear peak between 0.5 and 5 eV, but rises to 35 μm² per μm³ by 5 eV. The sphere's plasmon needs ε₁ near −3.5 and a small ε₂."]}, "run_times": {"this_property": ["r²SCAN single point with independent-particle optics (24 atoms, 256 k-points, 358 bands, k·p interpolation between the k-points): 4.7 min on 4 vCPUs (AMD EPYC)."]}}